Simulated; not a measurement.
{"formula": "Ca6Zn2N", "space_group": "Fm-3m", "property": "relaxed structure and formation energy", "method": {"name": "r²SCAN", "program": "dft", "known_error": "On alloys and other crystals with few anions or none in our tests, it missed measured formation enthalpies by 0.05 eV per atom and volumes by 1.5% on average. Its competing phases and elements may have used any of our builds. Put on one zero, their energies agreed within 0.13 meV per atom in nine of ten, but about one magnetic run in fifty ended in another state."}, "notes": ["A learned potential took the relaxation's first steps, and DFT finished it. No distortion of lower symmetry was looked for, except any that an order of spins or orbitals brings, so the crystal may be unstable against one.", "The hull is built from a list of measured and predicted phases of these elements, in the same method. Most of those were relaxed by a learned potential and then loosely by DFT, which in a few left the potential's cell as it was.", "The states at the Fermi level are averaged over about 0.1 eV.", "The formation energy is relative to fcc Ca, hcp Zn and N₂ molecules.", "Our list of phases has no other structure of this formula, so none was compared."], "caution": "Some of these results are doubtful; see the notes after them.", "structure": {"cell": {"a": 9.937}, "sites": [["Ca", "24e", 0.2389, 0, 0], ["Zn", "8c", 0.25, 0.25, 0.25], ["N", "4a", 0, 0, 0]], "relaxed_in": "r²SCAN", "before_relaxation": {"source": "a calculated one from the Alexandria database", "space_group": "Fm-3m", "cell": {"a": 9.999}, "sites": [["Ca", "24e", 0.2398, 0, 0], ["Zn", "8c", 0.25, 0.25, 0.25], ["N", "4a", 0, 0, 0]]}}, "values": {"formation_energy_eV_per_atom": -0.38, "energy_above_hull_meV_per_atom": 33, "cohesive_energy_eV_per_atom": 2.63, "band_gap_eV": 0.0, "states_at_fermi_level_per_eV_per_atom": 0.6, "unenhanced_sommerfeld_coefficient_mJ_per_K2_per_mol_of_atoms": 1.42, "density_g_per_cm3": 2.61, "volume_Å3_per_atom": 27.25, "magnetic_order": "ferromagnetic", "kind_of_order_is_decided_in_this_method": false, "net_moment_μB_per_formula_unit": 0.84, "dimensions_of_bonding": 3, "is_polar": false, "nearest_neighbours_Å": {"Ca–N": 2.37, "Ca–Zn": 3.51}, "neighbours": {"Ca": "1 N at 2.37 Å, 4 Ca at 3.36 Å and 4 Zn at 3.51 Å", "Zn": "12 Ca at 3.51 Å [cuboctahedron]", "N": "6 Ca at 2.37 Å [NCa₆ octahedron]"}, "lowest_mixture_of_other_formulas": [{"formula": "Ca2Zn", "space_group": "I4/mmm", "share_of_atoms": 0.667, "formation_energy_eV_per_atom": -0.171, "structure_is_by_analogy": true}, {"formula": "Ca2N", "space_group": "R-3m", "share_of_atoms": 0.333, "formation_energy_eV_per_atom": -0.897, "structure_is_from": "the Materials Project"}], "energy_above_that_mixture_meV_per_atom": 33}, "notes_on_the_results": {"notes": ["The relaxed crystal is itself among the listed phases, one from Alexandria.", "The magnetic order is undecided, since no order with opposed spins was tried. DFT often gives a metal weak moments that the real one lacks, so this one's may not be real."]}, "run_times": {"relaxation_and_ground_state": ["The learned potential PET-MAD, first guess at the structure, which DFT may not use (9 atoms): 16 s on 4 vCPUs (AMD EPYC).", "r²SCAN single point, 4 runs (9 atoms): from 5 s (5×5×5 k-mesh, spin-polarised, light settings) to 8 s (4×4×4 k-mesh, spin-polarised) on 4 vCPUs, summing to 25 s.", "r²SCAN relaxation, 4 runs (9 atoms): from 10 s (6×6×6 k-mesh, 5 steps) to 16 s (7×7×7 k-mesh, 3 steps) on 4 vCPUs (Intel Xeon), summing to 53 s.", "r²SCAN single point with band energies (9 atoms, 7×7×7 k-mesh, bands at 45 k-points, spin-polarised): 20 s on 16 vCPUs (Intel Xeon).", "Together these used 12 vCPU-minutes."]}}